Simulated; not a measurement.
{"formula": "Rb4AcU3Te8", "space_group": "R-3m", "property": "Bader charges", "method": {"name": "r²SCAN+rVV10, with Bader's analysis of the density", "program": "our DFT code", "known_error": "In our tests on over 100 crystals, our DFT code's and VASP's mean charges of an element differed by 0.01 e in the median, and by about 0.3 e at most, in perchlorates, where our DFT code's match a calculation with all the electrons."}, "notes": ["A Bader charge is not an oxidation state: in a salt it's usually smaller, and in an alloy it also counts how the atoms share the space.", "Our own script averages the atoms' charges, and gives any maximum of the density on a bond between two like atoms of a non-metal or metalloid to those atoms.", "The values leave out spin–orbit coupling.", "The remaining notes are on the crystal's structure and ground state.", "A partly filled 5f shell has several states in r²SCAN, and a calculation can end in one that is up to 0.1 eV per atom above the lowest, with another gap and another ranking of the magnetic orders.", "The ground state's moments on uranium are the spins alone, without the orbital moments that spin–orbit coupling brings. The real moments on uranium, and their order, may be quite different, or they may vanish.", "With spin–orbit coupling a gap in r²SCAN+rVV10 is usually too narrow, so it needn't be nearer the real one than the gap without.", "r²SCAN+rVV10 can choose the wrong magnetic order, or give one to a crystal that really has none."], "caution": "The crystal's structure or ground state is in some doubt; see the notes after the results.", "structure": {"cell": {"a": 9.373, "c": 25.325}, "sites": [["Rb", "3a", 0, 0, 0], ["Rb", "9e", 0.5, 0, 0], ["Ac", "3b", 0, 0, 0.5], ["U", "9d", 0.5, 0, 0.5], ["Te", "6c", 0, 0, 0.2353], ["Te", "18h", 0.1617, 0.8383, 0.0963]], "relaxed_in": "r²SCAN+rVV10", "starting_structure": "a calculated one from the Alexandria database"}, "values": {"mean_charges_e": {"Rb": 0.78, "Ac": 1.9, "U": 1.73, "Te": -1.28}, "mean_basin_volumes_Å3": {"Rb": 30.2, "Ac": 27.3, "U": 25.2, "Te": 52.4}}, "ground_state": {"method": "r²SCAN+rVV10", "program": "our DFT code", "energy_above_hull_meV_per_atom": 5, "magnetic_order": "ferromagnetic", "kind_of_order_is_decided_in_this_method": false}, "notes_on_the_results": {"notes": ["The remaining notes are on the crystal's structure and ground state.", "The magnetic order is undecided, since the lowest states are too close to rank with confidence.", "The gap depends on the order: in r²SCAN+rVV10 and on the same k-points, another state, with opposed spins and no net moment, has a gap that is 0.10 eV wider.", "The magnetic order is in doubt, since the runs that ranked the orders may have filled the orbitals differently.", "In r²SCAN+rVV10, a gap as narrow as this crystal's is often half the real one, or less."]}, "run_times": {"this_property": ["Our DFT code, r²SCAN+rVV10 single point with Bader charges (16 atoms, 4×4×4 k-mesh, spin-polarised): 17 min on 16 vCPUs (Intel Xeon)."]}}